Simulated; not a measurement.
{"material": "amorphous Y₂O₃ on InGaP₂", "family": "amorphous insulators on silicon, germanium and other cubic channels", "design": {"channel": "InGaP2", "host": "Y", "guest": null, "share": 0.3, "nitrogen": 0}, "what": "one periodic stack of amorphous Y₂O₃ and InGaP₂(001), with two interfaces", "formula": "Ga24In24Y50O87P40", "method": "A stack is periodic, with two abrupt interfaces on InGaP₂(001), and has no native oxide, interlayer, hydrogen or fixed charge. Both of the channel's faces end in Ga and In. The insulator has just enough extra anions to take the electrons of the faces' cut bonds. The channel is an unstrained, ordered cell of eight atoms, and not a random alloy. The insulator was melted and quenched between the faces by the learned potential PET-MAD, with every mass set to 25 u, under restraints that keep the channel whole, its back bonds free of anions, the anions apart and the film unpolarised. Then r²SCAN relaxed it for up to about eight steps at one k-point, with the channel's inner planes held, and lined up the two sides by the potentials at their atoms. The insulator's edges are medians over 6 cells of the glass alone, which PET-MAD quenched and r²SCAN relaxed. They are from PBE0 with 1/ε∞ of exact exchange, in one snapshot of PET-MAD's zero-point and 300 K vibrations. The channel's edges are HSE06's at r²SCAN's lattice, with the valence edge raised as spin–orbit coupling raises r²SCAN's. The code is our DFT code, but for the channel's lattice and spin–orbit shift and the glass's ε∞, which are VASP's.", "check_against_measurements": {"summary": "This method failed its check, against internal photoemission from one group on 12 channels and photoemission from seven groups on silicon. Between channels, a change in the insulator's conduction edge over the channel's valence edge was 0.68 eV off (root mean square), where 0.5 was allowed and predicting no change gives 0.70. A change of insulator was 0.69 eV off for electrons, against 0.64, and 0.87 for holes, against 0.92. Without silica, both were about twice as far off as predicting no change. Against internal photoemission, the conduction edges of insulators other than silica lay 0.5 eV too low on silicon, on average, and 0.5 eV too high on germanium. Barriers for holes were 0.7 eV too high on average, and Al₂O₃'s and HfO₂'s on silicon 0.9 to 2.3 eV too high. Nine of the alloy channels weren't compared, SiGe among them. The channel's gap, which the barrier for electrons subtracts, is unchecked, as are the density, the permittivity and the bonds.", "properties": {}}, "caveats": ["The potential feels no long-range field, and it sets where the ions near the interface end up, and so the interface's dipole. Melting eight pairs again in r²SCAN moved their mean barriers by up to 0.7 eV, and the standard errors leave that out.", "A stack has a gap if r²SCAN gives it over 0.3 eV at its one k-point. The others are averaged in, and the mean is unsound if they are the majority.", "By our own rule, a cell is partly crystallised if its cations' strongest Bragg peak is over half a perfect crystal's. Glassy ones have 0.15 to 0.4 of it, and some lie between.", "The hybrid's gaps of these glasses can miss those of real films by about 2 eV either way. Silica's is 9.9 eV against a measured 8.9 (Afanas'ev and Stesmans, 2000)."], "this_stack": {"electron_barrier_ev": 1.33, "hole_barrier_ev": 2.393, "r2scan_gap_at_one_k_point_ev": 2.018}, "mean_of_all_stacks": {"electron_barrier_ev": 1.653, "hole_barrier_ev": 2.069, "percent_with_a_gap": 100.0}, "partly_crystallised": false, "strongest_bragg_peak_of_the_cations": 0.329, "mean_atom_of_the_channel_faces": {"bonds_to_insulator_anions": 2.188, "bonds_to_insulator_cations": 0.0, "bonds_along_the_face": 0.0, "share_with_under_four_bonds": 0.0}, "largest_force_left_ev_angstrom": 0.091, "quench_ps": 13.8, "structure_from_learned_potential": {"lattice_angstrom": [[11.355, 0.0, 0.0], [0.0, 11.355, 0.0], [0.0, 0.0, 31.842]], "sites_fractional": [["Ga", 0.0054, 0.9641, 0.4503], ["In", 0.2528, 0.2733, 0.4442], ["Ga", 0.9936, 0.4967, 0.4369], ["In", 0.2851, 0.7661, 0.4457], ["Ga", 0.5136, 0.9853, 0.4427], ["In", 0.7755, 0.2696, 0.4399], ["Ga", 0.4899, 0.4614, 0.4522], ["In", 0.7652, 0.7659, 0.4496], ["P", 0.1185, 0.3789, 0.3956], ["P", 0.3936, 0.1326, 0.4045], ["P", 0.1224, 0.8613, 0.4019], ["P", 0.4065, 0.6228, 0.4046], ["P", 0.6135, 0.3699, 0.4015], ["P", 0.9046, 0.1206, 0.4038], ["P", 0.6239, 0.866, 0.399], ["P", 0.8822, 0.6337, 0.3998], ["Ga", 0.0018, 0.2491, 0.3555], ["In", 0.2529, 0.0043, 0.3588], ["Ga", 0.0014, 0.7497, 0.3553], ["In", 0.2611, 0.5107, 0.3573], ["Ga", 0.4996, 0.2499, 0.3557], ["In", 0.7582, 0.0058, 0.3581], ["Ga", 0.503, 0.7483, 0.3557], ["In", 0.7477, 0.5028, 0.3568], ["P", 0.1144, 0.125, 0.312], ["P", 0.3856, 0.375, 0.312], ["P", 0.1144, 0.625, 0.312], ["P", 0.3856, 0.875, 0.312], ["P", 0.6144, 0.125, 0.312], ["P", 0.8856, 0.375, 0.312], ["P", 0.6144, 0.625, 0.312], ["P", 0.8856, 0.875, 0.312], ["Ga", 0.0, 0.0, 0.2674], ["In", 0.25, 0.25, 0.2674], ["Ga", 0.0, 0.5, 0.2674], ["In", 0.25, 0.75, 0.2674], ["Ga", 0.5, 0.0, 0.2674], ["In", 0.75, 0.25, 0.2674], ["Ga", 0.5, 0.5, 0.2674], ["In", 0.75, 0.75, 0.2674], ["P", 0.1144, 0.375, 0.2229], ["P", 0.3856, 0.125, 0.2229], ["P", 0.1144, 0.875, 0.2229], ["P", 0.3856, 0.625, 0.2229], ["P", 0.6144, 0.375, 0.2229], ["P", 0.8856, 0.125, 0.2229], ["P", 0.6144, 0.875, 0.2229], ["P", 0.8856, 0.625, 0.2229], ["Ga", 0.0, 0.25, 0.1783], ["In", 0.25, 0.0, 0.1783], ["Ga", 0.0, 0.75, 0.1783], ["In", 0.25, 0.5, 0.1783], ["Ga", 0.5, 0.25, 0.1783], ["In", 0.75, 0.0, 0.1783], ["Ga", 0.5, 0.75, 0.1783], ["In", 0.75, 0.5, 0.1783], ["P", 0.1144, 0.125, 0.1337], ["P", 0.3856, 0.375, 0.1337], ["P", 0.1144, 0.625, 0.1337], ["P", 0.3856, 0.875, 0.1337], ["P", 0.6144, 0.125, 0.1337], ["P", 0.8856, 0.375, 0.1337], ["P", 0.6144, 0.625, 0.1337], ["P", 0.8856, 0.875, 0.1337], ["Ga", 0.9999, 0.0056, 0.0878], ["In", 0.2433, 0.2578, 0.0853], ["Ga", 0.9951, 0.502, 0.0874], ["In", 0.2494, 0.7499, 0.0899], ["Ga", 0.5041, 0.9974, 0.0882], ["In", 0.7464, 0.2536, 0.0886], ["Ga", 0.4943, 0.501, 0.0884], ["In", 0.7518, 0.7497, 0.0869], ["P", 0.1182, 0.4038, 0.0392], ["P", 0.3836, 0.115, 0.0411], ["P", 0.1135, 0.87, 0.0423], ["P", 0.3796, 0.6283, 0.0426], ["P", 0.6128, 0.3832, 0.0424], ["P", 0.8891, 0.1381, 0.0441], ["P", 0.6302, 0.887, 0.0417], ["P", 0.8695, 0.6134, 0.0394], ["Ga", 0.9745, 0.2956, 0.0012], ["In", 0.2732, 0.9492, 0.996], ["Ga", 0.9908, 0.7418, 0.0004], ["In", 0.2308, 0.5637, 0.9849], ["Ga", 0.5254, 0.234, 0.0028], ["In", 0.7832, 0.0078, 0.9933], ["Ga", 0.5121, 0.75, 0.0053], ["In", 0.7146, 0.5126, 0.9849], ["Y", 0.5888, 0.6289, 0.5385], ["Y", 0.096, 0.1439, 0.7764], ["Y", 0.1891, 0.3502, 0.8449], ["O", 0.0856, 0.5215, 0.8648], ["Y", 0.0687, 0.4717, 0.6129], ["O", 0.3714, 0.5583, 0.5674], ["O", 0.6674, 0.0952, 0.5728], ["O", 0.7424, 0.2251, 0.5014], ["O", 0.589, 0.7052, 0.6944], ["Y", 0.1299, 0.1751, 0.6675], ["O", 0.692, 0.3157, 0.6024], ["O", 0.8862, 0.8505, 0.9781], ["O", 0.639, 0.1343, 0.9742], ["O", 0.2603, 0.4395, 0.783], ["O", 0.9671, 0.0414, 0.6355], ["O", 0.4368, 0.4969, 0.6916], ["O", 0.9037, 0.4714, 0.5627], ["O", 0.7236, 0.981, 0.7448], ["O", 0.2786, 0.4193, 0.9505], ["O", 0.9703, 0.8191, 0.6966], ["O", 0.8598, 0.9154, 0.4688], ["Y", 0.2609, 0.0396, 0.8621], ["Y", 0.227, 0.5221, 0.5159], ["Y", 0.9062, 0.3544, 0.7149], ["O", 0.4785, 0.6471, 0.7679], ["Y", 0.6482, 0.1605, 0.74], ["O", 0.2222, 0.9953, 0.6926], ["Y", 0.78, 0.0417, 0.5178], ["O", 0.5363, 0.6048, 0.8677], ["O", 0.4508, 0.2499, 0.9506], ["Y", 0.0542, 0.9911, 0.5711], ["Y", 0.4162, 0.5275, 0.8173], ["O", 0.7329, 0.6599, 0.7676], ["O", 0.3895, 0.3863, 0.8642], ["O", 0.5255, 0.0927, 0.787], ["O", 0.7894, 0.8654, 0.8432], ["O", 0.7678, 0.4926, 0.6942], ["O", 0.9862, 0.1791, 0.7132], ["O", 0.2661, 0.6497, 0.8289], ["O", 0.0051, 0.5105, 0.7334], ["O", 0.6206, 0.5788, 0.6036], ["O", 0.812, 0.656, 0.9023], ["O", 0.005, 0.7359, 0.7786], ["O", 0.7549, 0.6731, 0.5051], ["O", 0.2388, 0.9546, 0.7875], ["Y", 0.5606, 0.1688, 0.6398], ["Y", 0.358, 0.8027, 0.8022], ["O", 0.9307, 0.838, 0.5605], ["O", 0.8662, 0.3793, 0.9671], ["Y", 0.9186, 0.4958, 0.9001], ["O", 0.8137, 0.4903, 0.8409], ["O", 0.5642, 0.455, 0.5038], ["Y", 0.4736, 0.7576, 0.9072], ["O", 0.1181, 0.6213, 0.5689], ["Y", 0.9719, 0.3191, 0.5246], ["Y", 0.5982, 0.8031, 0.6342], ["Y", 0.6282, 0.9883, 0.846], ["O", 0.928, 0.1436, 0.5527], ["Y", 0.7848, 0.4804, 0.6239], ["Y", 0.2484, 0.2359, 0.9561], ["O", 0.6044, 0.0013, 0.4901], ["Y", 0.8332, 0.3126, 0.8231], ["O", 0.0558, 0.5661, 0.4841], ["Y", 0.9444, 0.6513, 0.5345], ["O", 0.3327, 0.6365, 0.9278], ["O", 0.5095, 0.3843, 0.7756], ["O", 0.5495, 0.833, 0.8188], ["O", 0.2026, 0.1054, 0.6035], ["Y", 0.7141, 0.6555, 0.8419], ["Y", 0.277, 0.2605, 0.5756], ["Y", 0.3621, 0.0597, 0.7457], ["Y", 0.2745, 0.0405, 0.5035], ["O", 0.2067, 0.3454, 0.6377], ["O", 0.4324, 0.8762, 0.7347], ["Y", 0.6161, 0.8218, 0.753], ["O", 0.4553, 0.3073, 0.6018], ["O", 0.0243, 0.3015, 0.8041], ["Y", 0.4814, 0.2355, 0.8326], ["Y", 0.734, 0.2483, 0.9241], ["O", 0.0609, 0.1984, 0.9663], ["Y", 0.8368, 0.1787, 0.6157], ["O", 0.2907, 0.1862, 0.8114], ["O", 0.5603, 0.7997, 0.5646], ["O", 0.9327, 0.3387, 0.6415], ["O", 0.9015, 0.2919, 0.8884], ["O", 0.6091, 0.9079, 0.9087], ["Y", 0.5901, 0.2777, 0.5429], ["Y", 0.2745, 0.7382, 0.5741], ["Y", 0.4528, 0.4892, 0.6224], ["O", 0.9077, 0.3794, 0.4631], ["Y", 0.4555, 0.4638, 0.9239], ["O", 0.646, 0.4162, 0.9329], ["O", 0.7673, 0.2999, 0.7583], ["Y", 0.613, 0.5282, 0.7341], ["O", 0.4215, 0.1578, 0.5342], ["O", 0.1354, 0.3823, 0.5548], ["O", 0.1835, 0.2148, 0.5004], ["O", 0.424, 0.8591, 0.9706], ["O", 0.3182, 0.9289, 0.5575], ["O", 0.8362, 0.0544, 0.9279], ["Y", 0.5103, 0.9807, 0.5537], ["Y", 0.8458, 0.8413, 0.912], ["Y", 0.1256, 0.8618, 0.7337], ["O", 0.4579, 0.0794, 0.8733], ["O", 0.0917, 0.9813, 0.4988], ["O", 0.3203, 0.8473, 0.8716], ["O", 0.0235, 0.8206, 0.8824], ["O", 0.7296, 0.1438, 0.6736], ["O", 0.9303, 0.6113, 0.6373], ["Y", 0.3001, 0.9467, 0.6336], ["O", 0.1858, 0.214, 0.892], ["Y", 0.8891, 0.6548, 0.7227], ["O", 0.3775, 0.7537, 0.6377], ["Y", 0.3912, 0.6955, 0.705], ["Y", 0.4874, 0.039, 0.9393], ["Y", 0.3563, 0.3531, 0.7313], ["Y", 0.8726, 0.9991, 0.7007], ["Y", 0.176, 0.6973, 0.8904], ["O", 0.9932, 0.9852, 0.7598], ["O", 0.3735, 0.9223, 0.4624], ["O", 0.2314, 0.2085, 0.7263], ["O", 0.7701, 0.8646, 0.6494], ["Y", 0.1225, 0.5819, 0.7848], ["O", 0.0599, 0.0534, 0.8441], ["O", 0.4807, 0.1937, 0.7031], ["O", 0.3393, 0.4208, 0.4686], ["Y", 0.9459, 0.8004, 0.629], ["O", 0.2324, 0.7043, 0.7433], ["O", 0.2836, 0.7025, 0.5049], ["O", 0.6778, 0.2052, 0.855], ["Y", 0.9686, 0.8887, 0.8202], ["O", 0.0859, 0.6612, 0.96], ["O", 0.141, 0.851, 0.6109], ["O", 0.5762, 0.6459, 0.9656], ["O", 0.4934, 0.9907, 0.6262], ["Y", 0.0028, 0.1379, 0.9046], ["O", 0.2842, 0.0409, 0.9393]]}, "structure_after_r2scan": {"lattice_angstrom": [[11.355, 0.0, 0.0], [0.0, 11.355, 0.0], [0.0, 0.0, 31.842]], "sites_fractional": [["Ga", 0.0004, 0.9671, 0.4523], ["In", 0.2487, 0.2737, 0.443], ["Ga", 0.9916, 0.4898, 0.4395], ["In", 0.2812, 0.7649, 0.4495], ["Ga", 0.5071, 0.9816, 0.4455], ["In", 0.7712, 0.2686, 0.4422], ["Ga", 0.487, 0.4603, 0.4539], ["In", 0.7662, 0.7656, 0.4515], ["P", 0.1146, 0.3794, 0.395], ["P", 0.3919, 0.1306, 0.4057], ["P", 0.1192, 0.8606, 0.4044], ["P", 0.4037, 0.6237, 0.4063], ["P", 0.6112, 0.3696, 0.4026], ["P", 0.9013, 0.121, 0.4049], ["P", 0.6208, 0.8642, 0.4012], ["P", 0.8836, 0.6322, 0.4022], ["Ga", 0.9992, 0.2468, 0.3556], ["In", 0.2508, 0.0013, 0.3598], ["Ga", 0.0011, 0.7489, 0.3561], ["In", 0.2604, 0.5107, 0.3576], ["Ga", 0.4988, 0.2487, 0.3562], ["In", 0.7558, 0.0034, 0.359], ["Ga", 0.5019, 0.7469, 0.3565], ["In", 0.7476, 0.5024, 0.3578], ["P", 0.1144, 0.125, 0.312], ["P", 0.3856, 0.375, 0.312], ["P", 0.1144, 0.625, 0.312], ["P", 0.3856, 0.875, 0.312], ["P", 0.6144, 0.125, 0.312], ["P", 0.8856, 0.375, 0.312], ["P", 0.6144, 0.625, 0.312], ["P", 0.8856, 0.875, 0.312], ["Ga", 0.0, 0.0, 0.2674], ["In", 0.25, 0.25, 0.2674], ["Ga", 0.0, 0.5, 0.2674], ["In", 0.25, 0.75, 0.2674], ["Ga", 0.5, 0.0, 0.2674], ["In", 0.75, 0.25, 0.2674], ["Ga", 0.5, 0.5, 0.2674], ["In", 0.75, 0.75, 0.2674], ["P", 0.1144, 0.375, 0.2229], ["P", 0.3856, 0.125, 0.2229], ["P", 0.1144, 0.875, 0.2229], ["P", 0.3856, 0.625, 0.2229], ["P", 0.6144, 0.375, 0.2229], ["P", 0.8856, 0.125, 0.2229], ["P", 0.6144, 0.875, 0.2229], ["P", 0.8856, 0.625, 0.2229], ["Ga", 0.0, 0.25, 0.1783], ["In", 0.25, 0.0, 0.1783], ["Ga", 0.0, 0.75, 0.1783], ["In", 0.25, 0.5, 0.1783], ["Ga", 0.5, 0.25, 0.1783], ["In", 0.75, 0.0, 0.1783], ["Ga", 0.5, 0.75, 0.1783], ["In", 0.75, 0.5, 0.1783], ["P", 0.1144, 0.125, 0.1337], ["P", 0.3856, 0.375, 0.1337], ["P", 0.1144, 0.625, 0.1337], ["P", 0.3856, 0.875, 0.1337], ["P", 0.6144, 0.125, 0.1337], ["P", 0.8856, 0.375, 0.1337], ["P", 0.6144, 0.625, 0.1337], ["P", 0.8856, 0.875, 0.1337], ["Ga", 0.999, 0.0064, 0.0882], ["In", 0.243, 0.2576, 0.0854], ["Ga", 0.9937, 0.5024, 0.088], ["In", 0.248, 0.7511, 0.0904], ["Ga", 0.5036, 0.9973, 0.0883], ["In", 0.7451, 0.2544, 0.0881], ["Ga", 0.4948, 0.4997, 0.0884], ["In", 0.7519, 0.7488, 0.0875], ["P", 0.1166, 0.4032, 0.0413], ["P", 0.3797, 0.1128, 0.042], ["P", 0.1093, 0.8696, 0.0437], ["P", 0.3796, 0.6279, 0.0451], ["P", 0.6096, 0.3807, 0.0418], ["P", 0.8894, 0.138, 0.0447], ["P", 0.629, 0.8847, 0.0426], ["P", 0.8672, 0.6104, 0.0407], ["Ga", 0.974, 0.2967, 0.002], ["In", 0.2708, 0.9451, 0.9981], ["Ga", 0.9896, 0.7385, 0.0021], ["In", 0.2326, 0.558, 0.9883], ["Ga", 0.5214, 0.2276, 0.0027], ["In", 0.7822, 0.0032, 0.9952], ["Ga", 0.5108, 0.7461, 0.0064], ["In", 0.714, 0.5111, 0.9849], ["Y", 0.591, 0.6282, 0.5386], ["Y", 0.0831, 0.1311, 0.7791], ["Y", 0.1777, 0.3402, 0.8451], ["O", 0.0775, 0.5053, 0.87], ["Y", 0.0665, 0.4653, 0.6164], ["O", 0.3641, 0.546, 0.573], ["O", 0.6577, 0.0914, 0.5754], ["O", 0.7259, 0.2175, 0.502], ["O", 0.5783, 0.6961, 0.6958], ["Y", 0.116, 0.1649, 0.6712], ["O", 0.6883, 0.3146, 0.6033], ["O", 0.882, 0.8438, 0.9796], ["O", 0.6353, 0.1245, 0.9771], ["O", 0.2493, 0.426, 0.7835], ["O", 0.9579, 0.0339, 0.6376], ["O", 0.4304, 0.4885, 0.693], ["O", 0.9101, 0.4654, 0.5663], ["O", 0.7105, 0.9722, 0.7464], ["O", 0.2988, 0.4072, 0.9621], ["O", 0.9576, 0.8109, 0.6993], ["O", 0.8556, 0.9169, 0.4716], ["Y", 0.2499, 0.0256, 0.8638], ["Y", 0.2316, 0.5114, 0.5196], ["Y", 0.8894, 0.3424, 0.7156], ["O", 0.4679, 0.6353, 0.7695], ["Y", 0.6351, 0.152, 0.7419], ["O", 0.21, 0.9848, 0.696], ["Y", 0.7708, 0.0394, 0.5196], ["O", 0.525, 0.5933, 0.8689], ["O", 0.4562, 0.2354, 0.9482], ["Y", 0.0512, 0.9809, 0.5733], ["Y", 0.405, 0.5128, 0.8179], ["O", 0.722, 0.6491, 0.7689], ["O", 0.3778, 0.3747, 0.8663], ["O", 0.5142, 0.081, 0.7888], ["O", 0.7798, 0.8526, 0.8449], ["O", 0.7551, 0.4829, 0.6944], ["O", 0.9724, 0.1681, 0.7173], ["O", 0.2553, 0.6352, 0.8302], ["O", 0.9884, 0.4955, 0.7368], ["O", 0.6254, 0.5823, 0.6042], ["O", 0.7962, 0.6449, 0.9059], ["O", 0.9958, 0.7235, 0.7802], ["O", 0.7567, 0.6722, 0.5076], ["O", 0.2267, 0.9402, 0.7905], ["Y", 0.5563, 0.1585, 0.6415], ["Y", 0.3483, 0.7889, 0.804], ["O", 0.9313, 0.8271, 0.5632], ["O", 0.867, 0.3839, 0.969], ["Y", 0.9048, 0.4841, 0.9021], ["O", 0.8006, 0.4811, 0.8427], ["O", 0.5584, 0.4537, 0.5066], ["Y", 0.4635, 0.7477, 0.9081], ["O", 0.1175, 0.6142, 0.5718], ["Y", 0.9871, 0.3076, 0.5244], ["Y", 0.5893, 0.7934, 0.6353], ["Y", 0.6184, 0.9769, 0.8462], ["O", 0.9235, 0.1394, 0.554], ["Y", 0.7847, 0.4753, 0.6243], ["Y", 0.2489, 0.2286, 0.9543], ["O", 0.5961, 0.9928, 0.4937], ["Y", 0.8205, 0.3037, 0.8248], ["O", 0.0588, 0.5489, 0.4878], ["Y", 0.9474, 0.6405, 0.5361], ["O", 0.3264, 0.6229, 0.9293], ["O", 0.4955, 0.3708, 0.7763], ["O", 0.5402, 0.819, 0.8209], ["O", 0.195, 0.1004, 0.6088], ["Y", 0.7029, 0.647, 0.8434], ["Y", 0.2771, 0.2571, 0.5856], ["Y", 0.3499, 0.0484, 0.7485], ["Y", 0.2652, 0.0472, 0.505], ["O", 0.2003, 0.3367, 0.6458], ["O", 0.4204, 0.8638, 0.7377], ["Y", 0.6052, 0.8101, 0.7541], ["O", 0.4551, 0.302, 0.6076], ["O", 0.0119, 0.286, 0.809], ["Y", 0.4676, 0.2221, 0.8344], ["Y", 0.7192, 0.2369, 0.9244], ["O", 0.0605, 0.2005, 0.9669], ["Y", 0.8314, 0.1741, 0.6164], ["O", 0.2804, 0.1713, 0.8138], ["O", 0.5394, 0.7918, 0.566], ["O", 0.9286, 0.3291, 0.6439], ["O", 0.8858, 0.283, 0.8908], ["O", 0.6047, 0.8963, 0.91], ["Y", 0.5828, 0.2738, 0.5447], ["Y", 0.2735, 0.7323, 0.5762], ["Y", 0.4632, 0.4865, 0.6248], ["O", 0.9037, 0.3751, 0.4665], ["Y", 0.4552, 0.4564, 0.9246], ["O", 0.6455, 0.4103, 0.934], ["O", 0.7518, 0.2939, 0.7605], ["Y", 0.6025, 0.5158, 0.7359], ["O", 0.4097, 0.1577, 0.5386], ["O", 0.1407, 0.3721, 0.5603], ["O", 0.1624, 0.217, 0.4967], ["O", 0.4192, 0.8519, 0.9724], ["O", 0.3024, 0.9289, 0.5595], ["O", 0.8302, 0.0481, 0.9303], ["Y", 0.4968, 0.975, 0.5555], ["Y", 0.8319, 0.8308, 0.9141], ["Y", 0.1137, 0.8503, 0.736], ["O", 0.4486, 0.0635, 0.8742], ["O", 0.0866, 0.9785, 0.5014], ["O", 0.3095, 0.8332, 0.8736], ["O", 0.0105, 0.8014, 0.8847], ["O", 0.7241, 0.1417, 0.676], ["O", 0.9296, 0.6026, 0.6429], ["Y", 0.2913, 0.94, 0.637], ["O", 0.1777, 0.205, 0.8925], ["Y", 0.878, 0.6429, 0.7234], ["O", 0.3715, 0.7487, 0.6402], ["Y", 0.3813, 0.6851, 0.7063], ["Y", 0.4841, 0.0282, 0.9401], ["Y", 0.3435, 0.3414, 0.7301], ["Y", 0.8615, 0.9903, 0.7029], ["Y", 0.1666, 0.6828, 0.8924], ["O", 0.9809, 0.9728, 0.7628], ["O", 0.3673, 0.9222, 0.4672], ["O", 0.219, 0.1959, 0.73], ["O", 0.7611, 0.8554, 0.6511], ["Y", 0.1135, 0.5708, 0.7846], ["O", 0.0492, 0.039, 0.8477], ["O", 0.4692, 0.1803, 0.7047], ["O", 0.3389, 0.4131, 0.4708], ["Y", 0.9394, 0.7923, 0.6316], ["O", 0.221, 0.6912, 0.744], ["O", 0.2873, 0.6916, 0.5076], ["O", 0.666, 0.1933, 0.8567], ["Y", 0.9601, 0.8737, 0.8229], ["O", 0.0894, 0.6593, 0.9639], ["O", 0.1357, 0.8428, 0.6148], ["O", 0.5717, 0.6401, 0.9673], ["O", 0.4854, 0.9826, 0.6279], ["Y", 0.9938, 0.1333, 0.9064], ["O", 0.2804, 0.0326, 0.9408]]}, "definitions": "The barrier for holes is the channel's valence edge less the insulator's, and that for electrons is the insulator's conduction edge less the channel's. By our own rule, the glass's valence edge passes over one filled level for every 20 anions, which in oxides usually puts it 0.2 to 0.7 eV under the highest, and with nitrogen can put it further. Its conduction edge passes over up to as many empty levels that are spread over fewer than ten atoms.", "run_times": ["r²SCAN and HSE06 on the channel's crystal in our DFT code (8 atoms): 85 s on 16 vCPUs (Intel Xeon).", "melt, quench and vibrations of the glass with PET-MAD, 6 runs (100 atoms): 794 to 1,457 s each on 4 vCPUs (AMD EPYC, Intel Xeon).", "r²SCAN relaxation of the glass in our DFT code, 6 runs (100 atoms): 71 to 793 s each on 16 vCPUs (AMD EPYC, Intel Xeon).", "levels of the glass in our DFT code, once with HSE06 and twice with dielectric-dependent PBE0, 6 runs (100 atoms): 268 to 374 s each on 16 vCPUs (AMD EPYC, Intel Xeon).", "melt and quench of the insulator on the channel with PET-MAD, 10 runs (225 atoms): 661 to 2,100 s each on 16 vCPUs (AMD EPYC, Intel Xeon).", "r²SCAN relaxation of the stack in our DFT code, 10 runs (225 atoms): 204 to 579 s each on 16 vCPUs (AMD EPYC, Intel Xeon)."]}